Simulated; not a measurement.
{"formula": "Cs2InV2F7", "space_group": "I4/mmm", "property": "electric field gradients and quadrupole couplings", "method": {"name": "r²SCAN+U (U = 1 eV on V)", "program": "dft", "known_error": "In our tests on 74 crystals, none a known magnet or with a U, 83 quadrupole couplings lay typically 10% from the measured ones, but small ones can be far off, and in four salts with nearly degenerate d orbitals Fe's Mössbauer splittings were mostly 1.6 to 3 times too large."}, "notes": ["The gradients are for atoms at rest. Vzz is the tensor's principal value of largest size. A coupling is the size of eQVzz/h, for the isotope's tabulated quadrupole moment Q (Stone, IAEA, INDC(NDS)-0833, 2021). A site's number counts its element's sites in the structure's order.", "Spin–orbit coupling is left out, which can move the gradients at and beside In. In our tests it moved some heavy elements' by next to nothing, and Bi's in Bi₂Se₃ by over half.", "The gradients are those of the magnetic state, whose order, uneven filling of the orbitals or slight distortion can give a site a gradient or an asymmetry that the structure's symmetry forbids. Where it makes a site's atoms differ, the largest is given. An NQR line leaves out the hyperfine field of that order, which would split it.", "The remaining notes are on the crystal's structure and ground state.", "In our tests on five chlorides and bromides, the gap in r²SCAN with a U was up to 1.5 eV too narrow. We have tested no fluoride, whose gap may be several eV too narrow.", "r²SCAN+U can choose the wrong magnetic order, or give one to a crystal that really has none."], "structure": {"cell": {"a": 4.234, "c": 23.192}, "sites": [["Cs", "4e", 0, 0, 0.1855], ["In", "2a", 0, 0, 0], ["V", "4e", 0, 0, 0.4098], ["F", "2b", 0, 0, 0.5], ["F", "4e", 0, 0, 0.32], ["F", "8g", 0, 0.5, 0.0905]], "relaxed_in": "r²SCAN+U (U = 1 eV on V)", "starting_structure": "a calculated one from the Alexandria database"}, "values": {"sites": {"Cs": {"Vzz_1e21_V_per_m2": 2.25, "asymmetry": 0.0, "isotope": "133Cs", "quadrupole_coupling_size_MHz": 0.186, "highest_NQR_line_MHz": 0.04}, "In": {"Vzz_1e21_V_per_m2": 0.176, "asymmetry": 0.0, "Vzz_axis": "along c", "isotope": "115In", "quadrupole_coupling_size_MHz": 3.28, "highest_NQR_line_MHz": 0.546}, "V": {"Vzz_1e21_V_per_m2": -1.48, "asymmetry": 0.0, "isotope": "51V", "quadrupole_coupling_size_MHz": 1.86, "highest_NQR_line_MHz": 0.398}, "F1": {"Vzz_1e21_V_per_m2": 6.63, "asymmetry": 0.0}, "F2": {"Vzz_1e21_V_per_m2": 4.51, "asymmetry": 0.0}, "F3": {"Vzz_1e21_V_per_m2": 7.1, "asymmetry": 0.02}}}, "ground_state": {"method": "r²SCAN+U", "program": "dft", "energy_above_hull_meV_per_atom": 96, "magnetic_order": "antiferromagnetic"}, "notes_on_the_results": {"notes": ["By Löwdin's projections, In's p orbital along the axis of Vzz holds 0.19 electrons, and the two across it 0.20 each on average. These counts move charge from anions to cations, so they compare only between sites with like neighbours, and to about 0.03 electron. In our tests an imbalance of under 0.2 electron followed the gradient poorly."]}, "run_times": {"this_property": ["r²SCAN+U single point with electric field gradients (24 atoms, 100 k-points, spin-polarised): 64 s on 16 vCPUs (Intel Xeon).", "r²SCAN+U single point (24 atoms, 100 k-points, spin-polarised): 76 s on 16 vCPUs (Intel Xeon).", "Together these used 37 vCPU-minutes."]}}